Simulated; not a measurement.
{"formula": "YCuO3", "space_group": "Pbcm", "property": "Seebeck coefficient against doping and temperature", "of": {"carriers": "holes"}, "method": {"name": "Boltzmann equation at a constant relaxation time, on r²SCAN's bands with spin–orbit coupling", "program": "The DFT code and BoltzTraP2 26.3.1", "known_error": "In our only tests with gaps over 1 eV in r²SCAN, on three oxides and TiCoSb, whose gaps reach 2.2 eV, it fell short of all 14 measured coefficients, typically by a third. Our checks add no k-points between the lines that a note describes, so a value can occasionally be off by several times what they show, above all where many bands cross near an edge, as in a supercell."}, "notes": ["Each mass is that of one parabolic band with as many holes and the same conductivity or Seebeck coefficient. Those are of the holes alone, and count the undoped crystal's own among them.", "The values without an axis are for grains of all orientations side by side.", "While one sign of carrier conducts, the coefficient depends on how the relaxation time changes with energy, and not on its length. The second set of values has scattering in proportion to the density of states, which in doped crystals missed measurements by more, nearly always falling short, and sometimes had the wrong sign.", "Doping only moves the Fermi level in the static crystal's bands, which is crude at 10²¹ per cm³. Phonon drag and polarons are left out, and whether the crystal can be so doped or so heated isn't calculated.", "The remaining notes are on the crystal's structure and ground state.", "In our tests on oxides and fluorides of Cu or Ag that is beyond divalent, the gap in r²SCAN was typically 45 to 65% narrower than HSE06's, which may itself be too wide."], "caution": "Some of these results are doubtful; see the notes after them.", "structure": {"cell": {"a": 3.749, "b": 12.207, "c": 5.274}, "sites": [["Y", "4d", 0.2442, 0.0823, 0.25], ["Cu", "4d", 0.4153, 0.8266, 0.25], ["O", "4c", 0.3449, 0.25, 0], ["O", "8e", 0.2454, 0.5814, 0.5114]], "relaxed_in": "r²SCAN", "starting_structure": "a calculated one from the Alexandria database"}, "values": {"net_doping_per_cm3": [1e+18, 1e+19, 1e+20, 1e+21], "seebeck_coefficient_microvolt_per_K": {"300 K": [613, 416, 230, 97], "600 K": [735, 537, 341, 164], "900 K": [615, 601, 406, 217]}, "seebeck_coefficient_with_scattering_by_density_of_states_microvolt_per_K": {"300 K": [537, 340, 151, 12], "600 K": [644, 446, 250, 73], "900 K": [645, 514, 318, 128]}, "seebeck_coefficient_by_axis_microvolt_per_K": {"a": {"300 K": [599, 402, 214, 78], "600 K": [725, 526, 332, 163], "900 K": [688, 606, 411, 227]}, "b": {"300 K": [595, 398, 209, null], "600 K": [702, 504, 308, null], "900 K": [726, 576, 379, null]}, "c": {"300 K": [631, 434, 251, 116], "600 K": [754, 556, 360, 177], "900 K": [558, 609, 415, 223]}}, "conductivity_over_relaxation_time_1e18_per_ohm_m_s": {"300 K": [0.018, 0.18, 1.7, 12], "600 K": [0.011, 0.11, 1.1, 8.9], "900 K": [0.0089, 0.072, 0.71, 6.3]}, "conductivity_over_relaxation_time_by_axis_1e18_per_ohm_m_s": {"a": {"300 K": [0.01, 0.099, 0.93, 5.5], "600 K": [0.0054, 0.054, 0.52, 4.0], "900 K": [0.0041, 0.035, 0.34, 3.0]}, "b": {"300 K": [0.019, 0.19, 1.8, null], "600 K": [0.0094, 0.094, 0.9, null], "900 K": [0.006, 0.052, 0.51, null]}, "c": {"300 K": [0.026, 0.26, 2.5, 22], "600 K": [0.019, 0.19, 1.9, 16], "900 K": [0.017, 0.13, 1.3, 12]}}, "undoped_seebeck_coefficient_microvolt_per_K": {"600 K": 186, "900 K": null}, "undoped_seebeck_coefficient_with_scattering_by_density_of_states_microvolt_per_K": {"600 K": 824, "900 K": 363}, "undoped_seebeck_coefficient_by_axis_microvolt_per_K": {"a": {"600 K": 372, "900 K": 211}, "b": {"600 K": 990, "900 K": 542}, "c": {"600 K": -69, "900 K": -199}}, "undoped_conductivity_over_relaxation_time_1e18_per_ohm_m_s": {"600 K": 4.4e-05, "900 K": 0.0053}, "undoped_conductivity_over_relaxation_time_by_axis_1e18_per_ohm_m_s": {"a": {"600 K": 1.9e-05, "900 K": 0.002}, "b": {"600 K": 2.4e-05, "900 K": 0.0023}, "c": {"600 K": 9e-05, "900 K": 0.011}}, "undoped_carriers_of_each_sign_per_cm3": {"600 K": 2300000000000000.0, "900 K": 3.6e+17}, "fermi_level_below_the_valence_band_top_eV": {"300 K": [-0.12, -0.06, 0.01, 0.1], "600 K": [-0.31, -0.2, -0.07, 0.06], "900 K": [-0.54, -0.37, -0.19, 0.0]}, "conductivity_mass_in_electron_masses": {"300 K": [1.5, 1.5, 1.6, 2.3], "600 K": [2.5, 2.5, 2.6, 3.2], "900 K": [3.9, 3.9, 4.0, 4.5]}, "seebeck_mass_in_electron_masses": {"300 K": [2.5, 2.5, 2.7, 3.5], "600 K": [3.2, 3.2, 3.3, 3.5], "900 K": [3.6, 3.6, 3.6, 3.7]}, "highest_power_factor_over_relaxation_time_1e10_W_per_m_K2_s": {"300 K": 12, "600 K": 24, "900 K": 30}, "doping_at_that_power_factor_per_cm3": {"300 K": 6e+20, "600 K": 9e+20, "900 K": 1e+21}, "seebeck_coefficient_at_that_power_factor_microvolt_per_K": {"300 K": 123, "600 K": 169, "900 K": 217}, "gap_of_these_bands_eV": 1.33}, "ground_state": {"method": "r²SCAN", "program": "dft", "energy_above_hull_meV_per_atom": 8, "magnetic_order": "none"}, "notes_on_the_results": {"notes": ["The undoped crystal's own electrons and holes change the coefficient by 10 μV/K or more up to 10¹⁸ per cm³ at 900 K, and the second set's often at heavier doping and lower temperature too. Those values hang on the gap, and on giving electrons and holes the same relaxation time. r²SCAN usually makes a gap too narrow.", "The bands have a gap of 1.33 eV, against a gap of 1.33 eV without spin–orbit coupling.", "The sums count the calculated bands' states within 1.2 eV of the band edges, with BoltzTraP2's limit on the Fermi function's argument (fd._FD_XMAX) set to 60. For the second set, our script finds the mean squared velocity at each energy in bins of 0.005 meV, on up to eight randomly shifted k-meshes.", "BoltzTraP2 interpolated the bands from 434 k-points that symmetry leaves distinct, and misses further points near the edges by about 3 meV. The crystal's lattice planes lie up to 12.2 Å apart, so each k-point near a band edge was put on a line of 12 across the zone, at right angles to those planes. As a check, the sums were repeated with lines of half as many, and with a Fourier series that is smoother from one line to the next, each time with other random shifts. That changes the given tables of Seebeck coefficients and conductivities by 5% or less, with a coefficient's size taken as at least 86 μV/K and at most 500. Any that it changes by over 5%, or doesn't give, is null, as is an axis's coefficient wherever its conductivity is. So is any mass or power factor that rests on one, or itself changes by over 10%, or whose best doping isn't settled.", "The undoped values hang on the gap, and the coefficient above all on the assumption that electrons and holes have the same relaxation time. At 600 K they hold only for a perfect crystal, since a real one's defects can outnumber so few carriers. At 300 K so few carriers cross the gap that they aren't given.", "The highest power factor is sought among the dopings of 10¹⁷ to 10²¹ per cm³ that give the coefficient the carriers' own sign, and leave the Fermi level within 0.5 eV of the gap. At 900 K it is still rising at one of those limits.", "The remaining notes are on the crystal's structure and ground state.", "Only estimates put some other structures of this formula higher, so one may still be lower. They rest partly on a stored DFT result in the DFT code's r²SCAN+rVV10, shifted by a fit to the scale of the DFT code's r²SCAN, and partly on structures that a learned potential relaxed, and DFT didn't."]}, "run_times": {"this_property": ["r²SCAN+SOC single point with band energies, 4 runs (20 atoms, 40 k-points): from 28 s (bands at 42 k-points) to 93 s (bands at 179 k-points) on 16 vCPUs, summing to 3.6 min.", "BoltzTraP2, band interpolation and Boltzmann transport, 3 runs (20 atoms, 20 bands): from 34 s (281 irreducible k-points) to 36 s (434 irreducible k-points) on 4 vCPUs (AMD EPYC), summing to 1.8 min.", "Together these used 65 vCPU-minutes."]}}